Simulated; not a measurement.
{"formula": "LaAs2P", "space_group": "Pm", "property": "electric field gradients and quadrupole couplings", "method": {"name": "r²SCAN", "program": "dft", "known_error": "These runs use's own PAW data, which differ from the ground state's."}, "notes": ["The gradients are for atoms at rest. Vzz is the tensor's principal value of largest size. A coupling is the size of eQVzz/h, for the isotope's tabulated quadrupole moment Q (Stone, IAEA, INDC(NDS)-0833, 2021). A site's number counts its element's sites in the structure's order."], "caution": "Some of these results are doubtful; see the notes after them.", "values": {"sites": {"La": {"Vzz_1e21_V_per_m2": 8.85, "asymmetry": 0.97, "isotope": "139La", "quadrupole_coupling_size_MHz": 44.1, "highest_NQR_line_MHz": 8.5}, "As1": {"Vzz_1e21_V_per_m2": -31.8, "asymmetry": 0.49, "Vzz_axis": "at 88° to its shortest bond (to As)", "isotope": "75As", "quadrupole_coupling_size_MHz": 239, "highest_NQR_line_MHz": 124}, "As2": {"Vzz_1e21_V_per_m2": -13.4, "asymmetry": 0.48, "Vzz_axis": "at 35° to its shortest bond (to P)", "isotope": "75As", "quadrupole_coupling_size_MHz": 101, "highest_NQR_line_MHz": 52.5}, "P": {"Vzz_1e21_V_per_m2": 12.7, "asymmetry": 0.12}}}, "structure": {"cell": {"a": 4.241, "b": 4.035, "c": 5.927, "beta": 110.02}, "sites": [["La", "1a", 0, 0, 0], ["As", "1a", 0.2852, 0, 0.5716], ["As", "1b", 0.6301, 0.5, 0.5284], ["P", "1b", 0.5515, 0.5, 0.1267]], "relaxed_in": "r²SCAN", "starting_structure": "a calculated one from the Alexandria database"}, "ground_state": {"method": "r²SCAN", "program": "dft", "energy_above_hull_meV_per_atom": 43, "magnetic_order": "none"}, "notes_on_the_results": {"notes": ["By Löwdin's projections in the DFT code, As1's p orbital along the axis of Vzz holds 1.45 electrons, and the two across it 1.01 each on average; As2's p orbital along the axis of Vzz holds 1.17 electrons, and the two across it 1.00 each on average. These counts move charge from anions to cations, so they compare only between sites with like neighbours, and to about 0.03 electron. In our tests such counts followed large changes of a gradient, but not always those of about 10%.", "At La and P, a coarser mesh of k-points may change the gradient by up to a quarter, or by 0.04 × 10²¹ V/m² where it is small.", "Where the asymmetry is near 1, Vzz's sign and axis say little.", "The remaining notes are on the crystal's structure and ground state.", "The ground state's bands, in r²SCAN, touch or overlap only slightly, and that functional can close a real gap."]}, "run_times": {"this_property": ["r²SCAN single point with electric field gradients (4 atoms, 10,584 k-points): 2.5 min on 16 vCPUs (Intel Xeon).", "r²SCAN single point with electric field gradients on a coarser k-mesh as a check (4 atoms, 4,290 k-points): 2.3 min on 4 vCPUs (Intel Xeon).", "r²SCAN single point (4 atoms, 400 k-points): 19 s on 4 vCPUs (AMD EPYC).", "Together these used 51 vCPU-minutes."]}}